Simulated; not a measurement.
{"formula": "K2Cr2AsSe6", "space_group": "C2/m", "property": "relaxed structure and formation energy", "method": {"name": "r²SCAN+rVV10", "program": "dft"}, "notes": ["A learned potential took the relaxation's first steps, and DFT finished it. No distortion of lower symmetry was looked for, except any that an order of spins or orbitals brings, so the crystal may be unstable against one.", "The hull is built from a list of measured and predicted phases of these elements, in the same method. Most of those were relaxed by a learned potential and then loosely by DFT, which in a few left the potential's cell as it was.", "In our tests the cohesive energies of 22 transition metals missed by 0.4 eV per atom on average, and a compound carries its elements' errors in proportion.", "A label such as Se1 counts that element's sites, in the structure's order.", "Our list of phases has no other structure of this formula, so none was compared.", "Without a U, the gap in r²SCAN+rVV10 of a compound with moments on an open d shell can be several times too narrow.", "r²SCAN+rVV10 can choose the wrong magnetic order, or give one to a crystal that really has none."], "caution": "Some of these results are doubtful; see the notes after them.", "structure": {"cell": {"a": 6.457, "b": 11.226, "c": 7.914, "beta": 105.44}, "sites": [["K", "4g", 0, 0.1645, 0], ["Cr", "4h", 0, 0.3326, 0.5], ["As", "2c", 0, 0, 0.5], ["Se", "4i", 0.2851, 0, 0.3181], ["Se", "8j", 0.2309, 0.1703, 0.6811]], "relaxed_in": "r²SCAN+rVV10", "before_relaxation": {"source": "a calculated one from the Alexandria database", "space_group": "C2/m", "cell": {"a": 6.531, "b": 11.367, "c": 8.03, "beta": 105.24}, "sites": [["K", "4g", 0, 0.1642, 0], ["Cr", "4h", 0, 0.3327, 0.5], ["As", "2c", 0, 0, 0.5], ["Se", "4i", 0.2893, 0, 0.3219], ["Se", "8j", 0.2299, 0.1722, 0.677]]}}, "values": {"formation_energy_eV_per_atom": -0.864, "energy_above_hull_meV_per_atom": 13, "cohesive_energy_eV_per_atom": 3.47, "band_gap_eV": 0.42, "gap_is_direct": false, "least_direct_gap_eV": 0.73, "density_g_per_cm3": 4.39, "volume_Å3_per_atom": 25.13, "magnetic_order": "ferromagnetic", "kind_of_order_is_decided_in_this_method": false, "net_moment_μB_per_formula_unit": 5.0, "dimensions_of_bonding": 3, "is_polar": false, "nearest_neighbours_Å": {"Cr–Se": 2.53, "As–Se": 2.61, "K–Se": 3.24}, "neighbours": {"K": "6 Se (2 at 3.24, 2 at 3.26 and 2 at 3.27 Å)", "Cr": "6 Se (2 at 2.53 and 4 at 2.54 Å) [CrSe₆ octahedron, angles 85 to 93°]", "As": "6 Se (4 at 2.61 and 2 at 2.62 Å) [AsSe₆ octahedron, angles 85 to 95°]", "Se1": "2 Cr at 2.54 Å, 1 As at 2.62 Å and 2 K at 3.27 Å", "Se2": "2 Cr at 2.53 and 2.54 Å, 1 As at 2.61 Å and 2 K at 3.24 and 3.26 Å"}, "shortest_distances_of_other_pairs_Å": {"K–K": 3.69, "Cr–Cr": 3.72}, "lowest_mixture_of_other_formulas": [{"formula": "KCr5Se8", "space_group": "C2/m", "share_of_atoms": 0.509, "formation_energy_eV_per_atom": -0.95, "structure_is_from": "the Materials Project"}, {"formula": "KAsSe2", "space_group": "Cc", "share_of_atoms": 0.255, "formation_energy_eV_per_atom": -0.713, "structure_is_from": "the Materials Project"}, {"formula": "K3AsSe4", "space_group": "Pnma", "share_of_atoms": 0.206, "formation_energy_eV_per_atom": -0.971, "structure_is_from": "the Materials Project"}, {"formula": "K3AsSe16", "space_group": "Fd-3", "share_of_atoms": 0.03, "formation_energy_eV_per_atom": -0.389, "structure_is_by_analogy": true}], "energy_above_that_mixture_meV_per_atom": 13}, "notes_on_the_results": {"notes": ["Through its 6 Se, Cr shares edges with 3 Cr and 3 As. Through its 6 Se, As shares edges with 6 Cr. That count leaves out K.", "The formation energy is relative to bcc K, antiferromagnetic bcc Cr, grey As and trigonal Se.", "The magnetic order is undecided, since the lowest states are too close to rank with confidence.", "The band gap runs from the top of the valence bands at a point near k = (0, 0.34, 0) in the minority spin to the bottom of the conduction bands at a point near k = (0.62, 0, −0.62) in the other. The least direct gap within one spin lies at Γ. Here k is in the reciprocal axes of the conventional cell."], "on_the_method": {"known_error": "On compounds with a large volume per atom in our tests, it missed measured formation enthalpies by 0.06 eV per atom and volumes by 1.7% on average. Its competing phases and elements may have used any of our builds. Put on one zero, their energies agreed within 0.13 meV per atom in nine of ten, but about one magnetic run in fifty ended in another state."}}, "run_times": {"relaxation_and_ground_state": ["The learned potential PET-OMat, first guess at the structure, which DFT may not use (11 atoms): 7 s on 4 vCPUs (AMD EPYC).", "r²SCAN+rVV10 single point, 4 runs (11 atoms): from 14 s (48 k-points, light settings) to 34 s (48 k-points, spin-polarised, light settings) on 4 vCPUs (Intel Xeon), summing to 94 s.", "r²SCAN+rVV10 single point, 18 runs (spin-polarised): from 5 s (11 atoms, 60 k-points, light settings) to 82 s (44 atoms, 40 k-points) on 16 vCPUs, summing to 5.8 min.", "r²SCAN+rVV10 relaxation (11 atoms, 80 k-points, spin-polarised, 5 steps): 20 s on 16 vCPUs (Intel Xeon).", "r²SCAN+rVV10 single point with band energies, 3 runs (11 atoms, 160 k-points, spin-polarised): from 25 s (bands at 169 k-points) to 29 s (bands at 11 k-points) on 16 vCPUs, summing to 79 s.", "Together these used 2.1 vCPU-hours."]}}